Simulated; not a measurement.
{"formula": "Cu3Cr(PO4)4", "space_group": "Pm", "property": "band gap and magnetic moments under pressure", "method": {"name": "r²SCAN, from cells of slightly less and more volume with the shape and atoms relaxed, at 0 K", "program": "dft", "known_error": "In our tests of r²SCAN on nine mostly stiff crystals without moments, the gap's dE/d ln V was on average 1.0 eV from the measured one and its dE/dP 7 meV per GPa, though a soft crystal's error per GPa can be many times that, and those tests say nothing of a magnet's slopes."}, "notes": ["The remaining notes are on the crystal's structure and ground state.", "r²SCAN can choose the wrong magnetic order, or give one to a crystal that really has none."], "caution": "Some of these results are doubtful; see the notes after them.", "values": {"gap_slope_with_pressure_meV_per_GPa": 61.1, "gap_slope_with_log_volume_eV": -2.38, "least_direct_gap_slope_with_log_volume_eV": 1.24, "log_moment_slope_with_log_volume": 0.15, "hydrostatic_bulk_modulus_GPa": 39.0}, "structure": {"cell": {"a": 4.911, "b": 5.9, "c": 9.861, "beta": 92.62}, "sites": [["Cu", "1a", 0, 0, 0], ["Cu", "1a", 0.2608, 0, 0.4917], ["Cu", "1b", 0.5086, 0.5, 0.8848], ["Cr", "1b", 0.852, 0.5, 0.4051], ["P", "1a", 0.4398, 0, 0.8038], ["P", "1a", 0.8268, 0, 0.2891], ["P", "1b", 0.3101, 0.5, 0.5838], ["P", "1b", 0.9683, 0.5, 0.0862], ["O", "1a", 0.1344, 0, 0.3129], ["O", "1a", 0.1339, 0, 0.8295], ["O", "1a", 0.4707, 0, 0.6509], ["O", "1a", 0.7575, 0, 0.1369], ["O", "1b", 0.0316, 0.5, 0.24], ["O", "1b", 0.2692, 0.5, 0.7357], ["O", "1b", 0.6079, 0.5, 0.5548], ["O", "1b", 0.6574, 0.5, 0.0601], ["O", "2c", 0.107, 0.2981, 0.0188], ["O", "2c", 0.1347, 0.309, 0.5105], ["O", "2c", 0.5952, 0.2, 0.8717], ["O", "2c", 0.6976, 0.2129, 0.358]], "relaxed_in": "r²SCAN", "starting_structure": "a calculated one from the Alexandria database"}, "ground_state": {"method": "r²SCAN", "program": "dft", "energy_above_hull_meV_per_atom": 92, "band_gap_eV": 0.08, "magnetic_order": "ferromagnetic", "kind_of_order_is_decided_in_this_method": false}, "notes_on_the_results": {"notes": ["With 1% less and more volume (steps of 0.01 in ln V), and the shape and atoms relaxed, in the same magnetic order, the pressure changes by +0.40 and −0.38 GPa, which is a bulk modulus of 39.0 GPa. Each 1% of volume changes a by 0.57%, b by 0.15% and c by 0.30%, and the angles too.", "The r²SCAN gap changes by +25 meV when squeezed and by −23 meV when stretched, so dE/d ln V is −2.38 eV and dE/dP is 61.1 meV per GPa.", "The least direct gap changes by −14 meV when squeezed and by +11 meV when stretched, so its dE/d ln V is 1.24 eV and its dE/dP is −31.8 meV per GPa.", "The integral of the spin density's size, which is 0.15 μB per atom, changes by −0.15% when squeezed and by +0.15% when stretched, so d ln m/d ln V is 0.15. The net moment doesn't change.", "Its elastic constants didn't settle whether the structure is mechanically stable, and these results are for it with its symmetry kept.", "The remaining notes are on the crystal's structure and ground state.", "The magnetic order is undecided, since the lowest states are too close to rank with confidence.", "Without a U, the gap in r²SCAN of a compound with moments on an open d shell can be several times too narrow."]}, "run_times": {"this_property": ["r²SCAN relaxation in a fixed cell, 7 runs (24 atoms, 336 k-points, spin-polarised): from 1.8 min (1 step) to 5.5 min (7 steps) on 16 vCPUs (AMD EPYC), summing to 28 min.", "r²SCAN single point with band energies, 3 runs (24 atoms, 336 k-points, spin-polarised): from 2.4 min to 2.5 min (both of those: bands at 243 k-points) on 16 vCPUs (AMD EPYC), summing to 7.4 min.", "Together these used 9.4 vCPU-hours."]}}